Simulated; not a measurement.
{"formula": "Ag2BeSiTe4", "space_group": "I-4", "property": "electronic permittivity and Born charges", "method": {"name": "HSE06 perturbation theory, with the ions held, on the structure from r²SCAN+rVV10", "program": "dft", "known_error": "In our tests of HSE06 on 19 crystals without moments, the electronic permittivity was typically 2% from the measured one, and at worst 35% too low."}, "notes": ["The structure's stability wasn't tested in HSE06.", "The values leave out spin–orbit coupling.", "The remaining notes are on the crystal's structure and ground state.", "r²SCAN+rVV10 puts Cu's and Ag's filled d levels too high, so such a compound's gap is typically 0.6 to 1.1 eV too narrow, and can close.", "With spin–orbit coupling a gap in r²SCAN+rVV10 is usually too narrow, so it needn't be nearer the real one than the gap without."], "caution": "Some of these results are doubtful; see the notes after them.", "values": {"electronic_permittivity": null, "refractive_index": null, "principal_refractive_indices": null, "birefringence": null, "reflectance_below_the_gap": null, "electronic_polarisability_Å3_per_formula_unit": null, "electronic_permittivity_tensor": null, "born_charges_e": null}, "structure": {"cell": {"a": 6.233, "c": 11.372}, "sites": [["Ag", "2a", 0, 0, 0], ["Ag", "2c", 0, 0.5, 0.25], ["Be", "2b", 0, 0, 0.5], ["Si", "2d", 0, 0.5, 0.75], ["Te", "8g", 0.2118, 0.2455, 0.6205]], "relaxed_in": "r²SCAN+rVV10", "starting_structure": "a calculated one from the Alexandria database"}, "ground_state": {"method": "r²SCAN+rVV10", "program": "dft", "energy_above_hull_meV_per_atom": 4, "magnetic_order": "none"}, "notes_on_the_results": {"notes": ["The numbers that follow are only as calculated, and are too unsure to count as results. The response to a field didn't converge with the k-points of our usual mesh, and a run on a finer one gave no result.", "Electronic permittivity ε∞, with the ions held: 7.89 in the plane of a and b and 7.61 along c, with a mean of 7.79. Well below the gap and above the vibrations, the mean gives a refractive index of 2.792, and the birefringence is 0.050, with the lower index for a field along c.", "Born charges in e, as means over directions: Ag1 +1.01, Ag2 +1.09 (principal values +0.81, +1.23 and +1.23), Be +1.60, Si +2.27, Te −1.49 (principal values −1.93, −1.47 and −1.07).", "Where the gap without exact exchange is narrow or closed, as it is here, HSE06's electronic permittivity can be far off."]}, "run_times": {"this_property": ["HSE06 single point (8 atoms, 36 k-points): 65 s on 16 vCPUs (AMD EPYC).", "HSE06 DFPT permittivity and Born charges with their ground state (8 atoms, 36 k-points): 8.9 min on 16 vCPUs (AMD EPYC).", "r²SCAN DFPT permittivity and Born charges with their ground state (8 atoms, 36 k-points): 56 s on 4 vCPUs (AMD EPYC).", "r²SCAN DFPT permittivity and Born charges with their ground state (8 atoms, 5×5×5 k-mesh, 6×6×6 k-mesh for the field's response in a reduced basis): 2.2 min on 16 vCPUs (Intel Xeon).", "HSE06 DFPT permittivity and Born charges with their ground state, unfinished (8 atoms, 128 k-points): 5.0 h on 16 vCPUs (Intel Xeon).", "Together these used 83 vCPU-hours."]}}